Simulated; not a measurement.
{"material": "amorphous Tb₂Ti₂O₇ on GaN", "family": "amorphous insulators on GaN and silicon carbide", "design": {"channel": "GaN", "host": "Tb", "guest": "Ti", "share": 0.5, "nitrogen": 0}, "what": "one periodic stack of amorphous Tb₂Ti₂O₇ and GaN(0001), with two interfaces", "formula": "Ga120Tb20Ti20H18N120O79", "method": "Quenched from the melt with the learned potential PET-MAD, and partly relaxed in r²SCAN (our DFT code) with the channel's inner planes held. The barriers use this stack's line-up, HSE06 edges for the channel, and dielectric-dependent PBE0 edges for the vibrating glass. The channel is two mirrored halves, whose backs are capped with hydrogen and face each other across a gap.", "check_against_measurements": {"summary": "Barriers for holes were compared with 18 photoemission values from three groups, mostly of simple oxides on GaN. A change of insulator within one group's values was 0.63 eV off, against 1.03 eV for predicting no change, but among the metal oxides alone it was hardly better than predicting no change. Barriers for electrons failed the same check (1.6 eV off, no better than no change), and oxynitrides, the interface's own dipole and the other properties are unchecked.", "properties": {"barrier for holes": {"bar": "missed, with an error in a change of 0.63 eV, where 0.5 was allowed and predicting no change gives 1.03", "least_change_taken_as_resolved": "0.65 eV"}}, "failed": {"barrier for electrons": "an error in a change of 1.63 eV, against a bar of 0.50 and 1.60 for predicting no change"}}, "known_limit": "Against 12 measured cases on GaN and SiC, ten of this method's conduction edges were within about 0.8 eV, as often high as low. MgO's was about 3 eV too low, and that of an oxide of Al and Ti 1.5 eV too high. So a change in the barrier for electrons between insulators was no better than predicting none. Where our DFT code holds a lanthanide's 4f shell in the core, it uses pslibrary's PAW files with an added f projector. That projector was set by agreement with VASP, so a repeat in VASP isn't wholly independent.", "caveats": ["The learned potential treated Tb as Y. DFT has Tb with its 4f shell in the core, so the edges leave out any 4f levels.", "By our own rule, a cell is partly crystallised if its cations' strongest Bragg peak is over half a perfect crystal's. Glassy ones have 0.15 to 0.4 of it, and some lie between.", "The hybrid's gaps of these glasses can miss those of real films by about 2 eV either way. Silica's is 9.9 eV against a measured 8.9 (Afanas'ev and Stesmans, 2000), and MgO's barriers on GaN are 2.3 eV for holes and 0.1 for electrons, against a measured 1.2 and 2.8 (Supardan and colleagues, 2019)."], "against_photoemission": "This very pair wasn't compared. In the check's TiO₂ on GaN, the insulator's conduction edge over the channel's valence edge is 0.53 eV above one group's measured value, and the barrier for holes is 0.34 eV above one group's measured value. This design may miss by another amount.", "quench_ps": 13.8, "partly_crystallised": false, "strongest_bragg_peak_of_the_cations": 0.231, "barriers_ev": {"electrons": 1.266, "holes": 0.811}, "r2scan_gap_at_one_k_point_ev": 2.409, "largest_force_left_ev_angstrom": 0.293, "structure_from_learned_potential": {"lattice_angstrom": [[9.567, 5.524, 0.0], [-9.567, 5.524, 0.0], [0.0, 0.0, 45.811]], "sites_fractional": [["Ga", 0.0036, 0.5037, 0.6115], ["Ga", 0.1689, 0.8453, 0.6117], ["Ga", 0.0006, 0.0044, 0.6123], ["Ga", 0.1691, 0.3375, 0.6111], ["Ga", 0.332, 0.6694, 0.6132], ["Ga", 0.3337, 0.173, 0.6123], ["Ga", 0.4984, 0.5037, 0.6131], ["Ga", 0.6628, 0.8351, 0.6136], ["Ga", 0.5004, 0.006, 0.613], ["Ga", 0.6645, 0.3363, 0.614], ["Ga", 0.8304, 0.6684, 0.6119], ["Ga", 0.8347, 0.1692, 0.6121], ["N", 0.1686, 0.6757, 0.5986], ["N", 0.3366, 0.0079, 0.5982], ["N", 0.1673, 0.1699, 0.5977], ["N", 0.3339, 0.5045, 0.5979], ["N", 0.4973, 0.8379, 0.5991], ["N", 0.5006, 0.3388, 0.5985], ["N", 0.6639, 0.6698, 0.5988], ["N", 0.831, 0.9998, 0.5989], ["N", 0.6687, 0.1715, 0.5992], ["N", 0.8331, 0.4999, 0.599], ["N", 0.9976, 0.8367, 0.5982], ["N", 0.0008, 0.3356, 0.5981], ["Ga", 0.1676, 0.6682, 0.556], ["Ga", 0.3341, 0.0012, 0.5557], ["Ga", 0.167, 0.1669, 0.5555], ["Ga", 0.3339, 0.5008, 0.5557], ["Ga", 0.4995, 0.8339, 0.5563], ["Ga", 0.5002, 0.3342, 0.5561], ["Ga", 0.6659, 0.667, 0.5561], ["Ga", 0.8328, 0.9994, 0.5561], ["Ga", 0.6669, 0.1676, 0.5563], ["Ga", 0.8329, 0.4993, 0.5562], ["Ga", 0.9996, 0.8338, 0.5557], ["Ga", 0.0001, 0.3334, 0.5556], ["N", 0.0, 0.5, 0.5418], ["N", 0.1667, 0.8333, 0.5418], ["N", 0.0, 0.0, 0.5418], ["N", 0.1667, 0.3333, 0.5418], ["N", 0.3333, 0.6667, 0.5418], ["N", 0.3333, 0.1667, 0.5418], ["N", 0.5, 0.5, 0.5418], ["N", 0.6667, 0.8333, 0.5418], ["N", 0.5, 0.0, 0.5418], ["N", 0.6667, 0.3333, 0.5418], ["N", 0.8333, 0.6667, 0.5418], ["N", 0.8333, 0.1667, 0.5418], ["Ga", 0.0, 0.5, 0.4991], ["Ga", 0.1667, 0.8333, 0.4991], ["Ga", 0.0, 0.0, 0.4991], ["Ga", 0.1667, 0.3333, 0.4991], ["Ga", 0.3333, 0.6667, 0.4991], ["Ga", 0.3333, 0.1667, 0.4991], ["Ga", 0.5, 0.5, 0.4991], ["Ga", 0.6667, 0.8333, 0.4991], ["Ga", 0.5, 0.0, 0.4991], ["Ga", 0.6667, 0.3333, 0.4991], ["Ga", 0.8333, 0.6667, 0.4991], ["Ga", 0.8333, 0.1667, 0.4991], ["N", 0.1667, 0.6667, 0.4851], ["N", 0.3333, 1.0, 0.4851], ["N", 0.1667, 0.1667, 0.4851], ["N", 0.3333, 0.5, 0.4851], ["N", 0.5, 0.8333, 0.4851], ["N", 0.5, 0.3333, 0.4851], ["N", 0.6667, 0.6667, 0.4851], ["N", 0.8333, 1.0, 0.4851], ["N", 0.6667, 0.1667, 0.4851], ["N", 0.8333, 0.5, 0.4851], ["N", 0.0, 0.8333, 0.4851], ["N", 1.0, 0.3333, 0.4851], ["Ga", 0.1667, 0.6667, 0.4424], ["Ga", 0.3333, 1.0, 0.4424], ["Ga", 0.1667, 0.1667, 0.4424], ["Ga", 0.3333, 0.5, 0.4424], ["Ga", 0.5, 0.8333, 0.4424], ["Ga", 0.5, 0.3333, 0.4424], ["Ga", 0.6667, 0.6667, 0.4424], ["Ga", 0.8333, 1.0, 0.4424], ["Ga", 0.6667, 0.1667, 0.4424], ["Ga", 0.8333, 0.5, 0.4424], ["Ga", 0.0, 0.8333, 0.4424], ["Ga", 1.0, 0.3333, 0.4424], ["N", 0.0, 0.5, 0.4284], ["N", 0.1667, 0.8333, 0.4284], ["N", 0.0, 0.0, 0.4284], ["N", 0.1667, 0.3333, 0.4284], ["N", 0.3333, 0.6667, 0.4284], ["N", 0.3333, 0.1667, 0.4284], ["N", 0.5, 0.5, 0.4284], ["N", 0.6667, 0.8333, 0.4284], ["N", 0.5, 0.0, 0.4284], ["N", 0.6667, 0.3333, 0.4284], ["N", 0.8333, 0.6667, 0.4284], ["N", 0.8333, 0.1667, 0.4284], ["Ga", 0.0, 0.5, 0.3857], ["Ga", 0.1667, 0.8333, 0.3857], ["Ga", 0.0, 0.0, 0.3857], ["Ga", 0.1667, 0.3333, 0.3857], ["Ga", 0.3333, 0.6667, 0.3857], ["Ga", 0.3333, 0.1667, 0.3857], ["Ga", 0.5, 0.5, 0.3857], ["Ga", 0.6667, 0.8333, 0.3857], ["Ga", 0.5, 0.0, 0.3857], ["Ga", 0.6667, 0.3333, 0.3857], ["Ga", 0.8333, 0.6667, 0.3857], ["Ga", 0.8333, 0.1667, 0.3857], ["N", 0.1667, 0.6667, 0.3717], ["N", 0.3333, 1.0, 0.3717], ["N", 0.1667, 0.1667, 0.3717], ["N", 0.3333, 0.5, 0.3717], ["N", 0.5, 0.8333, 0.3717], ["N", 0.5, 0.3333, 0.3717], ["N", 0.6667, 0.6667, 0.3717], ["N", 0.8333, 1.0, 0.3717], ["N", 0.6667, 0.1667, 0.3717], ["N", 0.8333, 0.5, 0.3717], ["N", 0.0, 0.8333, 0.3717], ["N", 1.0, 0.3333, 0.3717], ["H", 0.3333, 1.0, 0.3495], ["H", 0.1667, 0.1667, 0.3495], ["H", 0.3333, 0.5, 0.3495], ["H", 0.5, 0.8333, 0.3495], ["H", 0.6667, 0.6667, 0.3495], ["H", 0.6667, 0.1667, 0.3495], ["H", 0.8333, 0.5, 0.3495], ["H", 0.0, 0.8333, 0.3495], ["H", 1.0, 0.3333, 0.3495], ["Ga", 0.9993, 0.4968, 0.9998], ["Ga", 0.1674, 0.8359, 0.001], ["Ga", 0.0018, 0.0022, 0.0015], ["Ga", 0.1737, 0.3458, 0.9964], ["Ga", 0.3319, 0.6753, 0.9998], ["Ga", 0.3349, 0.1682, 0.0015], ["Ga", 0.4994, 0.5023, 0.0001], ["Ga", 0.6666, 0.8371, 0.0027], ["Ga", 0.5035, 0.0052, 0.9987], ["Ga", 0.6704, 0.3381, 0.0011], ["Ga", 0.8342, 0.6688, 0.0029], ["Ga", 0.8362, 0.1662, 0.9975], ["N", 0.1623, 0.6657, 0.0141], ["N", 0.3378, 0.0031, 0.0142], ["N", 0.1686, 0.1735, 0.0126], ["N", 0.3366, 0.5088, 0.0134], ["N", 0.501, 0.839, 0.0143], ["N", 0.5014, 0.3365, 0.0144], ["N", 0.6655, 0.6679, 0.0143], ["N", 0.8355, 0.0026, 0.0147], ["N", 0.6718, 0.1712, 0.013], ["N", 0.8358, 0.503, 0.0147], ["N", 0.0009, 0.8356, 0.0153], ["N", 0.0015, 0.3316, 0.0129], ["Ga", 0.1659, 0.666, 0.0566], ["Ga", 0.3347, 0.0004, 0.0568], ["Ga", 0.167, 0.1686, 0.0561], ["Ga", 0.3332, 0.5008, 0.0561], ["Ga", 0.4995, 0.834, 0.0568], ["Ga", 0.5005, 0.334, 0.0569], ["Ga", 0.6659, 0.6663, 0.0572], ["Ga", 0.834, 0.0012, 0.057], ["Ga", 0.6678, 0.1669, 0.056], ["Ga", 0.8341, 0.5, 0.0571], ["Ga", 0.0006, 0.8338, 0.0574], ["Ga", 0.0003, 0.3325, 0.0557], ["N", 0.0, 0.5, 0.0707], ["N", 0.1667, 0.8333, 0.0707], ["N", 0.0, 0.0, 0.0707], ["N", 0.1667, 0.3333, 0.0707], ["N", 0.3333, 0.6667, 0.0707], ["N", 0.3333, 0.1667, 0.0707], ["N", 0.5, 0.5, 0.0707], ["N", 0.6667, 0.8333, 0.0707], ["N", 0.5, 0.0, 0.0707], ["N", 0.6667, 0.3333, 0.0707], ["N", 0.8333, 0.6667, 0.0707], ["N", 0.8333, 0.1667, 0.0707], ["Ga", 0.0, 0.5, 0.1134], ["Ga", 0.1667, 0.8333, 0.1134], ["Ga", 0.0, 0.0, 0.1134], ["Ga", 0.1667, 0.3333, 0.1134], ["Ga", 0.3333, 0.6667, 0.1134], ["Ga", 0.3333, 0.1667, 0.1134], ["Ga", 0.5, 0.5, 0.1134], ["Ga", 0.6667, 0.8333, 0.1134], ["Ga", 0.5, 0.0, 0.1134], ["Ga", 0.6667, 0.3333, 0.1134], ["Ga", 0.8333, 0.6667, 0.1134], ["Ga", 0.8333, 0.1667, 0.1134], ["N", 0.1667, 0.6667, 0.1274], ["N", 0.3333, 1.0, 0.1274], ["N", 0.1667, 0.1667, 0.1274], ["N", 0.3333, 0.5, 0.1274], ["N", 0.5, 0.8333, 0.1274], ["N", 0.5, 0.3333, 0.1274], ["N", 0.6667, 0.6667, 0.1274], ["N", 0.8333, 1.0, 0.1274], ["N", 0.6667, 0.1667, 0.1274], ["N", 0.8333, 0.5, 0.1274], ["N", 0.0, 0.8333, 0.1274], ["N", 1.0, 0.3333, 0.1274], ["Ga", 0.1667, 0.6667, 0.1701], ["Ga", 0.3333, 1.0, 0.1701], ["Ga", 0.1667, 0.1667, 0.1701], ["Ga", 0.3333, 0.5, 0.1701], ["Ga", 0.5, 0.8333, 0.1701], ["Ga", 0.5, 0.3333, 0.1701], ["Ga", 0.6667, 0.6667, 0.1701], ["Ga", 0.8333, 1.0, 0.1701], ["Ga", 0.6667, 0.1667, 0.1701], ["Ga", 0.8333, 0.5, 0.1701], ["Ga", 0.0, 0.8333, 0.1701], ["Ga", 1.0, 0.3333, 0.1701], ["N", 0.0, 0.5, 0.1841], ["N", 0.1667, 0.8333, 0.1841], ["N", 0.0, 0.0, 0.1841], ["N", 0.1667, 0.3333, 0.1841], ["N", 0.3333, 0.6667, 0.1841], ["N", 0.3333, 0.1667, 0.1841], ["N", 0.5, 0.5, 0.1841], ["N", 0.6667, 0.8333, 0.1841], ["N", 0.5, 0.0, 0.1841], ["N", 0.6667, 0.3333, 0.1841], ["N", 0.8333, 0.6667, 0.1841], ["N", 0.8333, 0.1667, 0.1841], ["Ga", 0.0, 0.5, 0.2268], ["Ga", 0.1667, 0.8333, 0.2268], ["Ga", 0.0, 0.0, 0.2268], ["Ga", 0.1667, 0.3333, 0.2268], ["Ga", 0.3333, 0.6667, 0.2268], ["Ga", 0.3333, 0.1667, 0.2268], ["Ga", 0.5, 0.5, 0.2268], ["Ga", 0.6667, 0.8333, 0.2268], ["Ga", 0.5, 0.0, 0.2268], ["Ga", 0.6667, 0.3333, 0.2268], ["Ga", 0.8333, 0.6667, 0.2268], ["Ga", 0.8333, 0.1667, 0.2268], ["N", 0.1667, 0.6667, 0.2407], ["N", 0.3333, 1.0, 0.2407], ["N", 0.1667, 0.1667, 0.2407], ["N", 0.3333, 0.5, 0.2407], ["N", 0.5, 0.8333, 0.2407], ["N", 0.5, 0.3333, 0.2407], ["N", 0.6667, 0.6667, 0.2407], ["N", 0.8333, 1.0, 0.2407], ["N", 0.6667, 0.1667, 0.2407], ["N", 0.8333, 0.5, 0.2407], ["N", 0.0, 0.8333, 0.2407], ["N", 1.0, 0.3333, 0.2407], ["H", 0.3333, 1.0, 0.263], ["H", 0.1667, 0.1667, 0.263], ["H", 0.3333, 0.5, 0.263], ["H", 0.5, 0.8333, 0.263], ["H", 0.6667, 0.6667, 0.263], ["H", 0.6667, 0.1667, 0.263], ["H", 0.8333, 0.5, 0.263], ["H", 0.0, 0.8333, 0.263], ["H", 1.0, 0.3333, 0.263], ["Tb", 0.9402, 0.0167, 0.8111], ["O", 0.124, 0.4684, 0.7547], ["Ti", 0.5619, 0.841, 0.7674], ["Ti", 0.2959, 0.4957, 0.7625], ["O", 0.6805, 0.7804, 0.7762], ["O", 0.1586, 0.6424, 0.7024], ["Tb", 0.3721, 0.2151, 0.7445], ["Tb", 0.6231, 0.4705, 0.8771], ["Tb", 0.0105, 0.6867, 0.6745], ["O", 0.4978, 0.8568, 0.8024], ["O", 0.0339, 0.6849, 0.9225], ["O", 0.9835, 0.3309, 0.8805], ["O", 0.4631, 0.3295, 0.7], ["O", 0.2319, 0.3075, 0.7532], ["O", 0.1749, 0.187, 0.6964], ["O", 0.825, 0.6692, 0.9611], ["Ti", 0.8282, 0.8313, 0.9456], ["O", 0.2228, 0.6215, 0.9092], ["O", 0.609, 0.3347, 0.7505], ["O", 0.4869, 0.4841, 0.959], ["O", 0.1643, 0.8838, 0.6513], ["O", 0.5105, 0.0398, 0.6534], ["O", 0.1742, 0.3399, 0.6519], ["O", 0.1795, 0.599, 0.8469], ["O", 0.3806, 0.1201, 0.85], ["O", 0.6511, 0.9972, 0.7421], ["Ti", 0.8176, 0.1732, 0.8624], ["O", 0.9722, 0.8324, 0.8047], ["Tb", 0.0203, 0.2688, 0.9272], ["O", 0.0434, 0.523, 0.6511], ["O", 0.0268, 0.0419, 0.6522], ["Ti", 0.0012, 0.1782, 0.6743], ["O", 0.4273, 0.9035, 0.8548], ["Ti", 0.3525, 0.7469, 0.8345], ["O", 0.6954, 0.5162, 0.8015], ["Ti", 0.2311, 0.7675, 0.9325], ["Tb", 0.0188, 0.5762, 0.8797], ["O", 0.3344, 0.1833, 0.6531], ["Tb", 0.6743, 0.5148, 0.6841], ["O", 0.302, 0.9309, 0.911], ["Ti", 0.6464, 0.1696, 0.7496], ["O", 0.1415, 0.1835, 0.83], ["O", 0.3973, 0.7034, 0.752], ["Tb", 0.9716, 0.5362, 0.7398], ["O", 0.5414, 0.0236, 0.9585], ["Tb", 0.4927, 0.0744, 0.8853], ["O", 0.4898, 0.503, 0.7648], ["O", 0.8028, 0.0064, 0.8502], ["O", 0.8153, 0.646, 0.746], ["Tb", 0.0097, 0.2371, 0.7413], ["O", 0.3339, 0.7165, 0.9608], ["O", 0.7199, 0.6798, 0.8477], ["Tb", 0.5345, 0.5904, 0.8132], ["Tb", 0.1793, 0.0316, 0.9299], ["Tb", 0.395, 0.5991, 0.9298], ["O", 0.3281, 0.6428, 0.6531], ["Tb", 0.3268, 0.8526, 0.726], ["O", 0.3187, 0.0388, 0.701], ["Ti", 0.8716, 0.5438, 0.9408], ["O", 0.8357, 0.134, 0.9572], ["O", 0.8347, 0.8624, 0.9092], ["O", 0.0028, 0.745, 0.8579], ["O", 0.4429, 0.4026, 0.843], ["O", 0.0237, 0.8786, 0.7012], ["Tb", 0.6513, 0.8055, 0.8774], ["Ti", 0.5024, 0.6911, 0.6797], ["Ti", 0.4918, 0.17, 0.6757], ["O", 0.968, 0.5809, 0.7947], ["O", 0.8404, 0.301, 0.7513], ["Ti", 0.8692, 0.6665, 0.8324], ["O", 0.3518, 0.1802, 0.9606], ["Ti", 0.5035, 0.3342, 0.9446], ["O", 0.3652, 0.1866, 0.7944], ["O", 0.5566, 0.5932, 0.9008], ["O", 0.4964, 0.2796, 0.9072], ["Ti", 0.0883, 0.7659, 0.7897], ["O", 0.5382, 0.8359, 0.915], ["O", 0.8598, 0.5246, 0.7011], ["O", 0.1268, 0.7722, 0.7514], ["O", 0.1893, 0.3905, 0.9575], ["O", 0.8483, 0.1583, 0.6525], ["O", 0.6048, 0.1626, 0.7051], ["O", 0.1808, 0.8589, 0.9619], ["O", 0.4884, 0.5023, 0.6541], ["Ti", 0.1591, 0.0138, 0.6788], ["O", 0.7163, 0.099, 0.9012], ["Ti", 0.6573, 0.9935, 0.9372], ["O", 0.6451, 0.6958, 0.7024], ["Tb", 0.4442, 0.0361, 0.8086], ["O", 0.3007, 0.507, 0.8027], ["O", 0.1283, 0.1732, 0.9116], ["Ti", 0.6579, 0.5114, 0.7632], ["O", 0.8837, 0.0619, 0.704], ["O", 0.797, 0.4755, 0.9065], ["O", 0.6312, 0.8308, 0.6534], ["O", 0.9302, 0.2658, 0.8246], ["O", 0.3329, 0.5023, 0.697], ["Tb", 0.8037, 0.3583, 0.8096], ["Tb", 0.8447, 0.8546, 0.7329], ["O", 0.4768, 0.822, 0.6977], ["Ti", 0.3319, 0.3523, 0.6782], ["O", 0.8245, 0.6522, 0.6513], ["Tb", 0.1433, 0.3878, 0.8397], ["O", 0.9589, 0.4653, 0.9601], ["O", 0.6482, 0.1656, 0.7898], ["O", 0.629, 0.3259, 0.6541], ["O", 0.4688, 0.6848, 0.8475], ["O", 0.9453, 0.0379, 0.7647], ["O", 0.2495, 0.8255, 0.8086], ["O", 0.6694, 0.3704, 0.9608], ["O", 0.8204, 0.489, 0.8482], ["O", 0.6814, 0.8468, 0.9615], ["Tb", 0.6701, 0.0173, 0.6851], ["O", 0.4304, 0.041, 0.7555], ["Ti", 0.1699, 0.5152, 0.6776], ["Ti", 0.3264, 0.2239, 0.83], ["O", 0.0403, 0.3427, 0.6967], ["O", 0.9928, 0.9732, 0.9609], ["O", 0.6756, 0.1962, 0.8502]]}, "structure_after_r2scan": {"lattice_angstrom": [[9.567, 5.524, 0.0], [-9.567, 5.524, 0.0], [0.0, 0.0, 45.811]], "sites_fractional": [["Ga", 0.0024, 0.4976, 0.6111], ["Ga", 0.1682, 0.8401, 0.6117], ["Ga", 0.9998, 0.9993, 0.6122], ["Ga", 0.1682, 0.3323, 0.6113], ["Ga", 0.3309, 0.6639, 0.6132], ["Ga", 0.3328, 0.1678, 0.6127], ["Ga", 0.4973, 0.4982, 0.6136], ["Ga", 0.6613, 0.8299, 0.6133], ["Ga", 0.4995, 0.0011, 0.6129], ["Ga", 0.6635, 0.3314, 0.6145], ["Ga", 0.8286, 0.6632, 0.6125], ["Ga", 0.8334, 0.1639, 0.6122], ["N", 0.1676, 0.6709, 0.5988], ["N", 0.3356, 0.0036, 0.5983], ["N", 0.1668, 0.1653, 0.5979], ["N", 0.3332, 0.4994, 0.5981], ["N", 0.496, 0.8332, 0.5991], ["N", 0.4998, 0.3339, 0.5989], ["N", 0.6627, 0.6647, 0.599], ["N", 0.8302, 0.9951, 0.5989], ["N", 0.668, 0.1674, 0.5994], ["N", 0.8321, 0.4954, 0.5992], ["N", 0.9965, 0.8314, 0.5985], ["N", 0.9999, 0.3299, 0.5981], ["Ga", 0.1675, 0.6678, 0.556], ["Ga", 0.334, 0.0009, 0.5558], ["Ga", 0.1671, 0.1666, 0.5556], ["Ga", 0.3339, 0.5001, 0.5558], ["Ga", 0.4993, 0.8334, 0.5563], ["Ga", 0.5001, 0.3337, 0.5563], ["Ga", 0.6658, 0.6664, 0.5563], ["Ga", 0.8328, 0.9989, 0.5561], ["Ga", 0.6669, 0.1673, 0.5564], ["Ga", 0.8326, 0.4988, 0.5563], ["Ga", 0.9992, 0.833, 0.5559], ["Ga", 0.0, 0.3326, 0.5556], ["N", 0.0, 0.5, 0.5418], ["N", 0.1667, 0.8333, 0.5418], ["N", 0.0, 0.0, 0.5418], ["N", 0.1667, 0.3333, 0.5418], ["N", 0.3333, 0.6667, 0.5418], ["N", 0.3333, 0.1667, 0.5418], ["N", 0.5, 0.5, 0.5418], ["N", 0.6667, 0.8333, 0.5418], ["N", 0.5, 0.0, 0.5418], ["N", 0.6667, 0.3333, 0.5418], ["N", 0.8333, 0.6667, 0.5418], ["N", 0.8333, 0.1667, 0.5418], ["Ga", 0.0, 0.5, 0.4991], ["Ga", 0.1667, 0.8333, 0.4991], ["Ga", 0.0, 0.0, 0.4991], ["Ga", 0.1667, 0.3333, 0.4991], ["Ga", 0.3333, 0.6667, 0.4991], ["Ga", 0.3333, 0.1667, 0.4991], ["Ga", 0.5, 0.5, 0.4991], ["Ga", 0.6667, 0.8333, 0.4991], ["Ga", 0.5, 0.0, 0.4991], ["Ga", 0.6667, 0.3333, 0.4991], ["Ga", 0.8333, 0.6667, 0.4991], ["Ga", 0.8333, 0.1667, 0.4991], ["N", 0.1667, 0.6667, 0.4851], ["N", 0.3333, 1.0, 0.4851], ["N", 0.1667, 0.1667, 0.4851], ["N", 0.3333, 0.5, 0.4851], ["N", 0.5, 0.8333, 0.4851], ["N", 0.5, 0.3333, 0.4851], ["N", 0.6667, 0.6667, 0.4851], ["N", 0.8333, 1.0, 0.4851], ["N", 0.6667, 0.1667, 0.4851], ["N", 0.8333, 0.5, 0.4851], ["N", 0.0, 0.8333, 0.4851], ["N", 1.0, 0.3333, 0.4851], ["Ga", 0.1667, 0.6667, 0.4424], ["Ga", 0.3333, 1.0, 0.4424], ["Ga", 0.1667, 0.1667, 0.4424], ["Ga", 0.3333, 0.5, 0.4424], ["Ga", 0.5, 0.8333, 0.4424], ["Ga", 0.5, 0.3333, 0.4424], ["Ga", 0.6667, 0.6667, 0.4424], ["Ga", 0.8333, 1.0, 0.4424], ["Ga", 0.6667, 0.1667, 0.4424], ["Ga", 0.8333, 0.5, 0.4424], ["Ga", 0.0, 0.8333, 0.4424], ["Ga", 1.0, 0.3333, 0.4424], ["N", 0.0, 0.5, 0.4284], ["N", 0.1667, 0.8333, 0.4284], ["N", 0.0, 0.0, 0.4284], ["N", 0.1667, 0.3333, 0.4284], ["N", 0.3333, 0.6667, 0.4284], ["N", 0.3333, 0.1667, 0.4284], ["N", 0.5, 0.5, 0.4284], ["N", 0.6667, 0.8333, 0.4284], ["N", 0.5, 0.0, 0.4284], ["N", 0.6667, 0.3333, 0.4284], ["N", 0.8333, 0.6667, 0.4284], ["N", 0.8333, 0.1667, 0.4284], ["Ga", 0.0, 0.5, 0.3857], ["Ga", 0.1667, 0.8333, 0.3857], ["Ga", 0.0, 0.0, 0.3857], ["Ga", 0.1667, 0.3333, 0.3857], ["Ga", 0.3333, 0.6667, 0.3857], ["Ga", 0.3333, 0.1667, 0.3857], ["Ga", 0.5, 0.5, 0.3857], ["Ga", 0.6667, 0.8333, 0.3857], ["Ga", 0.5, 0.0, 0.3857], ["Ga", 0.6667, 0.3333, 0.3857], ["Ga", 0.8333, 0.6667, 0.3857], ["Ga", 0.8333, 0.1667, 0.3857], ["N", 0.1667, 0.6667, 0.3717], ["N", 0.3333, 1.0, 0.3717], ["N", 0.1667, 0.1667, 0.3717], ["N", 0.3333, 0.5, 0.3717], ["N", 0.5, 0.8333, 0.3717], ["N", 0.5, 0.3333, 0.3717], ["N", 0.6667, 0.6667, 0.3717], ["N", 0.8333, 1.0, 0.3717], ["N", 0.6667, 0.1667, 0.3717], ["N", 0.8333, 0.5, 0.3717], ["N", 0.0, 0.8333, 0.3717], ["N", 1.0, 0.3333, 0.3717], ["H", 0.3333, 1.0, 0.3495], ["H", 0.1667, 0.1667, 0.3495], ["H", 0.3333, 0.5, 0.3495], ["H", 0.5, 0.8333, 0.3495], ["H", 0.6667, 0.6667, 0.3495], ["H", 0.6667, 0.1667, 0.3495], ["H", 0.8333, 0.5, 0.3495], ["H", 0.0, 0.8333, 0.3495], ["H", 1.0, 0.3333, 0.3495], ["Ga", 0.9972, 0.4948, 0.0], ["Ga", 0.1674, 0.8348, 0.9996], ["Ga", 0.0055, 0.0047, 0.0003], ["Ga", 0.1717, 0.3411, 0.9966], ["Ga", 0.3306, 0.6711, 0.9998], ["Ga", 0.3382, 0.1721, 0.0007], ["Ga", 0.4981, 0.5001, 0.0015], ["Ga", 0.6702, 0.834, 0.0029], ["Ga", 0.5036, 0.0011, 0.9976], ["Ga", 0.6675, 0.3384, 1.0], ["Ga", 0.8344, 0.6658, 0.0027], ["Ga", 0.8346, 0.1635, 0.9966], ["N", 0.1619, 0.6655, 0.0139], ["N", 0.3383, 0.0026, 0.0129], ["N", 0.1703, 0.1726, 0.0129], ["N", 0.3326, 0.5051, 0.0139], ["N", 0.5022, 0.8358, 0.0136], ["N", 0.5024, 0.3357, 0.0152], ["N", 0.6672, 0.6658, 0.0149], ["N", 0.8379, 0.0026, 0.0144], ["N", 0.67, 0.1699, 0.0116], ["N", 0.834, 0.5002, 0.0149], ["N", 0.0016, 0.8362, 0.0142], ["N", 0.9999, 0.3291, 0.0126], ["Ga", 0.1656, 0.6662, 0.0564], ["Ga", 0.3346, 0.0005, 0.056], ["Ga", 0.1672, 0.1684, 0.056], ["Ga", 0.3323, 0.5003, 0.0563], ["Ga", 0.4996, 0.8337, 0.0565], ["Ga", 0.5005, 0.3336, 0.0572], ["Ga", 0.6664, 0.6661, 0.0574], ["Ga", 0.8348, 0.0016, 0.0567], ["Ga", 0.6676, 0.167, 0.0554], ["Ga", 0.8335, 0.4995, 0.0571], ["Ga", 0.0008, 0.8342, 0.0568], ["Ga", 0.0, 0.332, 0.0556], ["N", 0.0, 0.5, 0.0707], ["N", 0.1667, 0.8333, 0.0707], ["N", 0.0, 0.0, 0.0707], ["N", 0.1667, 0.3333, 0.0707], ["N", 0.3333, 0.6667, 0.0707], ["N", 0.3333, 0.1667, 0.0707], ["N", 0.5, 0.5, 0.0707], ["N", 0.6667, 0.8333, 0.0707], ["N", 0.5, 0.0, 0.0707], ["N", 0.6667, 0.3333, 0.0707], ["N", 0.8333, 0.6667, 0.0707], ["N", 0.8333, 0.1667, 0.0707], ["Ga", 0.0, 0.5, 0.1134], ["Ga", 0.1667, 0.8333, 0.1134], ["Ga", 0.0, 0.0, 0.1134], ["Ga", 0.1667, 0.3333, 0.1134], ["Ga", 0.3333, 0.6667, 0.1134], ["Ga", 0.3333, 0.1667, 0.1134], ["Ga", 0.5, 0.5, 0.1134], ["Ga", 0.6667, 0.8333, 0.1134], ["Ga", 0.5, 0.0, 0.1134], ["Ga", 0.6667, 0.3333, 0.1134], ["Ga", 0.8333, 0.6667, 0.1134], ["Ga", 0.8333, 0.1667, 0.1134], ["N", 0.1667, 0.6667, 0.1274], ["N", 0.3333, 1.0, 0.1274], ["N", 0.1667, 0.1667, 0.1274], ["N", 0.3333, 0.5, 0.1274], ["N", 0.5, 0.8333, 0.1274], ["N", 0.5, 0.3333, 0.1274], ["N", 0.6667, 0.6667, 0.1274], ["N", 0.8333, 1.0, 0.1274], ["N", 0.6667, 0.1667, 0.1274], ["N", 0.8333, 0.5, 0.1274], ["N", 0.0, 0.8333, 0.1274], ["N", 1.0, 0.3333, 0.1274], ["Ga", 0.1667, 0.6667, 0.1701], ["Ga", 0.3333, 1.0, 0.1701], ["Ga", 0.1667, 0.1667, 0.1701], ["Ga", 0.3333, 0.5, 0.1701], ["Ga", 0.5, 0.8333, 0.1701], ["Ga", 0.5, 0.3333, 0.1701], ["Ga", 0.6667, 0.6667, 0.1701], ["Ga", 0.8333, 1.0, 0.1701], ["Ga", 0.6667, 0.1667, 0.1701], ["Ga", 0.8333, 0.5, 0.1701], ["Ga", 0.0, 0.8333, 0.1701], ["Ga", 1.0, 0.3333, 0.1701], ["N", 0.0, 0.5, 0.1841], ["N", 0.1667, 0.8333, 0.1841], ["N", 0.0, 0.0, 0.1841], ["N", 0.1667, 0.3333, 0.1841], ["N", 0.3333, 0.6667, 0.1841], ["N", 0.3333, 0.1667, 0.1841], ["N", 0.5, 0.5, 0.1841], ["N", 0.6667, 0.8333, 0.1841], ["N", 0.5, 0.0, 0.1841], ["N", 0.6667, 0.3333, 0.1841], ["N", 0.8333, 0.6667, 0.1841], ["N", 0.8333, 0.1667, 0.1841], ["Ga", 0.0, 0.5, 0.2268], ["Ga", 0.1667, 0.8333, 0.2268], ["Ga", 0.0, 0.0, 0.2268], ["Ga", 0.1667, 0.3333, 0.2268], ["Ga", 0.3333, 0.6667, 0.2268], ["Ga", 0.3333, 0.1667, 0.2268], ["Ga", 0.5, 0.5, 0.2268], ["Ga", 0.6667, 0.8333, 0.2268], ["Ga", 0.5, 0.0, 0.2268], ["Ga", 0.6667, 0.3333, 0.2268], ["Ga", 0.8333, 0.6667, 0.2268], ["Ga", 0.8333, 0.1667, 0.2268], ["N", 0.1667, 0.6667, 0.2407], ["N", 0.3333, 1.0, 0.2407], ["N", 0.1667, 0.1667, 0.2407], ["N", 0.3333, 0.5, 0.2407], ["N", 0.5, 0.8333, 0.2407], ["N", 0.5, 0.3333, 0.2407], ["N", 0.6667, 0.6667, 0.2407], ["N", 0.8333, 1.0, 0.2407], ["N", 0.6667, 0.1667, 0.2407], ["N", 0.8333, 0.5, 0.2407], ["N", 0.0, 0.8333, 0.2407], ["N", 1.0, 0.3333, 0.2407], ["H", 0.3333, 1.0, 0.263], ["H", 0.1667, 0.1667, 0.263], ["H", 0.3333, 0.5, 0.263], ["H", 0.5, 0.8333, 0.263], ["H", 0.6667, 0.6667, 0.263], ["H", 0.6667, 0.1667, 0.263], ["H", 0.8333, 0.5, 0.263], ["H", 0.0, 0.8333, 0.263], ["H", 1.0, 0.3333, 0.263], ["Tb", 0.9369, 0.9826, 0.8099], ["O", 0.1209, 0.4445, 0.7542], ["Ti", 0.5582, 0.8197, 0.7675], ["Ti", 0.2912, 0.4742, 0.7634], ["O", 0.682, 0.7673, 0.7769], ["O", 0.1513, 0.6204, 0.7025], ["Tb", 0.3582, 0.1807, 0.7434], ["Tb", 0.594, 0.3887, 0.8735], ["Tb", 0.0065, 0.6687, 0.674], ["O", 0.489, 0.8164, 0.8037], ["O", 0.0191, 0.6591, 0.921], ["O", 0.9805, 0.2903, 0.8814], ["O", 0.4602, 0.3146, 0.701], ["O", 0.2312, 0.2864, 0.755], ["O", 0.1719, 0.1724, 0.6972], ["O", 0.8373, 0.6676, 0.9611], ["Ti", 0.8533, 0.8322, 0.9458], ["O", 0.2049, 0.5895, 0.9091], ["O", 0.5918, 0.2985, 0.7528], ["O", 0.4808, 0.4858, 0.962], ["O", 0.1635, 0.8712, 0.6516], ["O", 0.5085, 0.0289, 0.6535], ["O", 0.1707, 0.3262, 0.6521], ["O", 0.1673, 0.5586, 0.8475], ["O", 0.4197, 0.1283, 0.8501], ["O", 0.6503, 0.9742, 0.7416], ["Ti", 0.8237, 0.1372, 0.8618], ["O", 0.9536, 0.7887, 0.8055], ["Tb", 0.0206, 0.2187, 0.9268], ["O", 0.0406, 0.507, 0.6506], ["O", 0.0262, 0.0294, 0.6522], ["Ti", 0.9954, 0.1626, 0.674], ["O", 0.4091, 0.8724, 0.8535], ["Ti", 0.3377, 0.7084, 0.8349], ["O", 0.6862, 0.5023, 0.8023], ["Ti", 0.2118, 0.7364, 0.9318], ["Tb", 0.0031, 0.5334, 0.8803], ["O", 0.3323, 0.1708, 0.6537], ["Tb", 0.6718, 0.5046, 0.6865], ["O", 0.3001, 0.8952, 0.9097], ["Ti", 0.6376, 0.1406, 0.7501], ["O", 0.1352, 0.1377, 0.8315], ["O", 0.3959, 0.682, 0.7517], ["Tb", 0.9642, 0.5052, 0.7387], ["O", 0.5348, 0.9916, 0.9572], ["Tb", 0.4967, 0.0387, 0.8861], ["O", 0.4855, 0.4873, 0.7658], ["O", 0.7959, 0.9648, 0.848], ["O", 0.7861, 0.6078, 0.7422], ["Tb", 0.0099, 0.2125, 0.7408], ["O", 0.316, 0.6866, 0.9602], ["O", 0.6976, 0.6293, 0.8527], ["Tb", 0.53, 0.5764, 0.8139], ["Tb", 0.227, 0.0414, 0.9281], ["Tb", 0.3712, 0.5602, 0.9306], ["O", 0.3235, 0.6288, 0.6528], ["Tb", 0.3153, 0.8258, 0.7259], ["O", 0.3135, 0.0228, 0.7022], ["Ti", 0.8559, 0.5205, 0.9399], ["O", 0.825, 0.1177, 0.9566], ["O", 0.8337, 0.8428, 0.909], ["O", 0.9906, 0.7004, 0.8573], ["O", 0.4116, 0.3726, 0.8404], ["O", 0.0186, 0.8597, 0.7009], ["Tb", 0.6564, 0.7902, 0.8774], ["Ti", 0.4955, 0.6756, 0.679], ["Ti", 0.4918, 0.1585, 0.676], ["O", 0.9539, 0.5407, 0.7917], ["O", 0.8341, 0.2727, 0.7533], ["Ti", 0.8472, 0.625, 0.834], ["O", 0.3584, 0.1969, 0.9605], ["Ti", 0.5056, 0.3504, 0.9394], ["O", 0.3451, 0.141, 0.7937], ["O", 0.5134, 0.4685, 0.9081], ["O", 0.4778, 0.2142, 0.909], ["Ti", 0.0728, 0.7266, 0.79], ["O", 0.5389, 0.7861, 0.9174], ["O", 0.8552, 0.4985, 0.6996], ["O", 0.1096, 0.744, 0.7516], ["O", 0.1784, 0.3628, 0.9567], ["O", 0.8446, 0.1447, 0.6525], ["O", 0.5987, 0.1435, 0.7061], ["O", 0.1774, 0.8489, 0.9601], ["O", 0.4847, 0.489, 0.6545], ["Ti", 0.155, 0.9977, 0.6789], ["O", 0.7095, 0.041, 0.8993], ["Ti", 0.6547, 0.9587, 0.938], ["O", 0.6413, 0.6886, 0.7019], ["Tb", 0.4353, 0.9995, 0.8087], ["O", 0.2954, 0.4928, 0.8037], ["O", 0.1531, 0.1602, 0.906], ["Ti", 0.6443, 0.4795, 0.7639], ["O", 0.8807, 0.0434, 0.7034], ["O", 0.7811, 0.4377, 0.9057], ["O", 0.6249, 0.8174, 0.6529], ["O", 0.9397, 0.2287, 0.8251], ["O", 0.3284, 0.4866, 0.6968], ["Tb", 0.8141, 0.3183, 0.8083], ["Tb", 0.8372, 0.8311, 0.732], ["O", 0.4674, 0.8045, 0.6972], ["Ti", 0.329, 0.3361, 0.6787], ["O", 0.8182, 0.6392, 0.6518], ["Tb", 0.1571, 0.3548, 0.8428], ["O", 0.9485, 0.4558, 0.961], ["O", 0.6415, 0.1294, 0.7909], ["O", 0.6255, 0.3141, 0.6548], ["O", 0.4583, 0.6556, 0.8517], ["O", 0.951, 0.0122, 0.7634], ["O", 0.2376, 0.7838, 0.8078], ["O", 0.6639, 0.3797, 0.96], ["O", 0.805, 0.4453, 0.8462], ["O", 0.7027, 0.8392, 0.9624], ["Tb", 0.6651, 0.9986, 0.6855], ["O", 0.4267, 0.0075, 0.7563], ["Ti", 0.1651, 0.4956, 0.677], ["Ti", 0.3201, 0.1899, 0.8292], ["O", 0.0343, 0.3256, 0.697], ["O", 0.0119, 0.9947, 0.9584], ["O", 0.6867, 0.1658, 0.8513]]}, "definitions": "The barrier for holes is the channel's valence edge less the insulator's, and that for electrons is the insulator's conduction edge less the channel's. By our own rule, the glass's valence edge passes over one filled level for every 20 anions, which in oxides usually puts it 0.2 to 0.7 eV under the highest, and with nitrogen can put it further. Its conduction edge passes over up to as many empty levels that are spread over fewer than ten atoms.", "run_times": ["r²SCAN and HSE06 on the channel's crystal in our DFT code (4 atoms): 11 s on 16 vCPUs (Intel Xeon).", "melt, quench and vibrations of the glass with PET-MAD, 6 runs (99 atoms): 1,045 to 2,031 s each on 4 vCPUs (AMD EPYC, Intel Xeon).", "r²SCAN relaxation of the glass in our DFT code, 6 runs (99 atoms): 206 to 1,854 s each on 16 vCPUs (Intel Xeon).", "levels of the glass in our DFT code, once with HSE06 and twice with dielectric-dependent PBE0, 6 runs (99 atoms): 380 to 604 s each on 16 vCPUs (Intel Xeon).", "melt and quench of the insulator on the channel with PET-MAD, 10 runs (287 atoms): 563 to 1,709 s each on 16 vCPUs (AMD EPYC, Intel Xeon).", "r²SCAN relaxation of the stack in our DFT code, 10 runs (377 atoms): 482 to 1,513 s each on 16 vCPUs (Intel Xeon)."]}